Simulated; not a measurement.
{"title": "HCl breaking the Si–Si back bond of (*Si)₂SiBr₂, on Si(100)-(2×1), with one Br on each dimer atom (after 1 Br₂)", "sort": "cleavage of a back bond", "process": "chemical etching, by neutral molecules or atoms in a vacuum, with no ions, light or solvent", "equation": "(*Si)₂SiBr₂ + HCl(g) → (*Si)SiBr₂Cl + *SiH", "notation": "A star marks an atom that is bound to the rest of the solid, a dot a dangling bond, and (g) one molecule or atom in the gas.", "surface": "Si(100)-(2×1), with one Br on each dimer atom. The surface had already been through (*Si)₂(*SiBr)SiBr + Br₂(g) → (*Si)₂SiBr₂ + *SiBr₂. Each earlier step gave the lowest such product that a search found, whatever its barrier. Br82 also leans on Si49, at 2.5 Å, which the site's formula leaves out.", "molecules": ["HCl, hydrogen chloride"], "series": [{"series": "A molecule breaks one of a surface atom's bonds (the proton's relay: none; the surface: Si(100)-(2×1), with one Br on each dimer atom; the site: 1; the bond: to *Si (a back bond); the atom's end groups: Br₂; the atom's bonds to the solid: 2; the earlier steps: 1 × Br₂)", "what_changes": "the etchant", "here": "HCl"}, {"series": "A molecule breaks one of a surface atom's bonds (the etchant: HCl; the proton's relay: none; the atom's end groups: Br₂; the atom's bonds to the solid: 2; the earlier steps: 1 × Br₂; the kind of bond: one to the solid)", "what_changes": "the surface and its site", "here": "Si(100)-(2×1), with one Br on each dimer atom; site 1; (*Si)₂SiBr₂; bond to *Si (a back bond)"}, {"series": "A molecule breaks one of a surface atom's bonds (the etchant: HCl; the proton's relay: none; the surface: Si(100)-(2×1), with one Br on each dimer atom; the site: 1; the atom's end groups at first: Br; the kind of bond: one to the solid; the earlier steps' gas: Br₂)", "what_changes": "the number of earlier steps on that atom", "here": "1, (*Si)₂SiBr₂, bond to *Si (a back bond)"}], "method": {"slab": "The slab was cut from the bulk crystal, with 7 atomic layers and an H-capped back. The lowest 2 layers and their H are held. For this record DFT relaxed all but the 32 held atoms of the slab's 82 (Si₅₆H₁₆Br₁₀), in a periodic cell of 10.87 by 10.87 Å at 90° (1.18 nm²) that is 27.5 Å high. The cell's sides and the held atoms' places were set beforehand, with our DFT code, another plane-wave PAW code.", "dft": "Plane-wave PAW DFT in VASP 6.6.1, with a cutoff of 500 eV, a 2×2 mesh of k-points shifted from Γ by 0.5 and 0.5 of a step, Gaussian smearing of 0.01 eV and a dipole correction. Each gas is one molecule in a box, at the same cutoff. The PAW datasets are VASP's Br_GW, Cl_h, H_GW and Si, whose projectors are applied in real space on slabs. Structures were converged on r²SCAN+rVV10's own forces, to 0.03 eV/Å unless a doubt says otherwise, by our optimiser, in which a learned potential only chooses the next point. Each energy is then a single point from a fresh start, with its total moment held at a whole number. Where a closed shell on a slab had orbitals that polarise easily, or a narrow gap, a start with opposed moments was tried too, and a triplet if that won, if the gap was narrow or, in r²SCAN+rVV10, if one atom had filled and empty levels close together. A molecule with a small gap was tried at other total moments. Other methods began from r²SCAN+rVV10's moments, and on a slab kept an open shell's total. The lowest state is given, and that search can miss a lower one. The values in HSE06-D3(BJ), rev-vdW-DF2 and RPBE are such single points on r²SCAN+rVV10's structures, and not those methods' own minima or saddles. RPBE has no dispersion term, so can put a state that dispersion binds, as it does a large adsorbed molecule, far too high. Short launches in RPBE start each run, seed its spins, and print the charges of r²SCAN+rVV10's orbitals, which they then hold still. Their energies and forces, of which VASP can warn, aren't used. HSE06's exact exchange is on VASP's coarser grid (PRECFOCK = Fast), which by an estimate puts about 1% of such cases off by 0.02 to 0.05 eV, or over 10% of a small value.", "search": "Paths were searched with the potential PET-MAD (PET-MAD-S 1.6, learned from r²SCAN without spin), with D3(BJ) added. From 2 choices of reacting atoms it relaxed 103 poses with the bonds half made, tried to climb from 10 of them to saddles, and drove the bonds from 10 other starts, and found 6 paths, repeats included. 5 of the lowest paths were then tried in DFT. The record gives one that runs downhill from the gas if there is one, and otherwise the lowest, preferring those without side reactions. Each saddle has a negative curvature in DFT, and was followed down on both sides. A lower path, or another reaction altogether, may exist. Any barrier between the gas and the path's start wasn't searched for in DFT. Beside those counts, a second search from 26 new starts, with another learned potential, offered DFT two further paths. The path that is given came from it. The lowest product was also sought by a second search, from new starts.", "zero_point_terms": "They are harmonic, from the vibrations of 11 atoms at and around the reacting bonds, with all the others held. DFT's are from central differences of 0.03 Å, which soften the turning of an X–H, so that a free H₂'s or HF's reads up to about 200i cm⁻¹. "}, "known_errors": ["Where 17 saddles from the same search were set against experiments, mostly for small molecules on silicon and metals, r²SCAN+rVV10's energy from the gas was off by 0.38 eV on average (70% of their mean size), and too low in 16. Against seven measured activation energies of eliminations from silanes, halodisilanes and germanes in the gas, r²SCAN+rVV10 with zero-point terms was off by 0.18 eV on average (8%), and missed our mark on the changes between like reactions (0.28 eV off, or about 100% of their mean size). On those molecules ωB97M-V (7%) and CCSD(T) (5%) met our marks. The highest step of one atom's removal didn't predict the measured activation energies of eight whole etches of Si and SiO₂, and missed our mark. Three of those, all by halogens or their atoms, had a stage for which no path to a stable product was found, and the other five were off by 0.8 eV on average (about 80%). These checks, and any counts of repeated searches, are from calculations in our DFT code, another code. The quickest 26 of 28 steps that were searched afresh in both codes had the same sort of outcome, though in one a search found only a part of the path. Their r²SCAN+rVV10 barriers and other energies differed by a mean 0.018 eV (under 2%), and by at most 0.05 eV but for two reaction energies (0.13 and 0.28 eV), whose searches probably found different products. The other 2 weren't compared.", "In a random 44 steps with a whole barrier, a harder search from another seed moved that by a mean 0.04 eV (3%), and lowered no highest saddle by over 0.05 eV, but in two it found only a barrier 0.3 or 0.5 eV (5 or 48%) higher. Of eight with a partial or stray path, it lowered one by 1.05 eV (75% of those barriers' mean). Of 11 with no barrier, it gave a saddle in one. ", "Energies are electronic ones, extrapolated to no smearing, with no zero-point, thermal or entropy terms and no spin–orbit coupling. They hold for this slab and coverage, and the slab's size wasn't varied for this case.", "A surface that earlier steps prepared may not be in its lowest form. "], "doubts": ["Some of these results are doubtful; see the notes after them."], "reacting_bonds": {"mechanism_searched": "The reacting Si atom gains Cl, and the Si atom from which it parts gains H.", "site_and_mechanism": "directly", "bonds_to_form": ["Si49–Cl83", "Si48–H84"], "bonds_to_break": ["Cl83–H84", "Si49–Si48"]}, "outcome": "One saddle was found on the path.", "values": [{"quantity": "barrier", "definition": "The energy of the saddle less that of the path's start.", "eV": {"r²SCAN+rVV10": 2.1, "HSE06-D3(BJ)": 2.14, "rev-vdW-DF2": 1.9, "RPBE": 2.62}, "agreement": "The slab's 3 methods with dispersion span 0.24 eV, or 11% of r²SCAN+rVV10's value.", "zero_point_term_to_add_eV": {"r²SCAN+rVV10": -0.07}}, {"quantity": "saddle's energy from the gas", "definition": "The energy of the saddle less that of the reactants apart. It's negative where the saddle lies below the gas's level.", "eV": {"r²SCAN+rVV10": 1.88, "HSE06-D3(BJ)": 1.91, "rev-vdW-DF2": 1.69, "RPBE": 2.64}, "agreement": "The slab's 3 methods with dispersion agree on the sign, and span 0.22 eV, or 12% of r²SCAN+rVV10's value. RPBE, without dispersion, has the same sign as r²SCAN+rVV10.", "zero_point_term_to_add_eV": {"r²SCAN+rVV10": -0.03}}, {"quantity": "reverse barrier", "definition": "The energy of the saddle less that of the path's end.", "eV": {"r²SCAN+rVV10": 1.63, "HSE06-D3(BJ)": 1.67, "rev-vdW-DF2": 1.48, "RPBE": 1.61}, "agreement": "The slab's 3 methods with dispersion span 0.19 eV, or 12% of r²SCAN+rVV10's value.", "zero_point_term_to_add_eV": {"r²SCAN+rVV10": -0.11}}, {"quantity": "adsorption energy", "definition": "The energy of the path's start less that of the reactants apart. It's negative where the gas binds, before it reacts. Only places near the reacting sites were searched.", "eV": {"r²SCAN+rVV10": -0.22, "HSE06-D3(BJ)": -0.23, "rev-vdW-DF2": -0.22, "RPBE": 0.02}, "agreement": "The slab's 3 methods with dispersion agree on the sign, and span 0.01 eV, or 5% of r²SCAN+rVV10's value.", "zero_point_term_to_add_eV": {"r²SCAN+rVV10": 0.03}}, {"quantity": "reaction energy", "definition": "The energy of the path's end less that of the reactants apart. It's negative where the step releases energy. The product is the minimum in which this path ends, and may not be the lowest.", "eV": {"r²SCAN+rVV10": 0.26, "HSE06-D3(BJ)": 0.24, "rev-vdW-DF2": 0.2, "RPBE": 1.03}, "agreement": "The slab's 3 methods with dispersion agree on the sign, and span 0.06 eV, or 23% of r²SCAN+rVV10's value. RPBE, without dispersion, has the same sign as r²SCAN+rVV10.", "zero_point_term_to_add_eV": {"r²SCAN+rVV10": 0.08}}, {"quantity": "reaction energy to the lowest product found", "definition": "The same equation's energy, to the lowest product of a separate search over sites and conformers, which a learned potential proposed and DFT relaxed. No path to that product was calculated. This case's series take this value. Its route or site: directly. In it Si41 is bonded to H84, Si37, Si34 and Si50; Si49 is bonded to Cl83, Br73, Br81, Si48 and Br82; Cl83 is bonded to Si49; H84 is bonded to Si41.", "eV": {"r²SCAN+rVV10": -0.67, "HSE06-D3(BJ)": -0.65, "rev-vdW-DF2": -0.55, "RPBE": 0.16}, "agreement": "The slab's 3 methods with dispersion agree on the sign, and span 0.12 eV, or 18% of r²SCAN+rVV10's value. RPBE, without dispersion, has the opposite sign to r²SCAN+rVV10."}], "rate_constants": {"about": "log₁₀ of rates in s⁻¹ over one saddle at one site, by harmonic transition-state theory. Each takes its method's energies, and r²SCAN+rVV10's quantum vibrations of the atoms that the zero-point terms cover, with those under 50 cm⁻¹ raised to that. The spread is that of the methods with dispersion. It isn't the whole error, since tunnelling, other paths, anharmonic motion and the other atoms' entropy are left out. None is given where a barrier is too low for the theory, or from a molecule that the method binds by under 3kT. They haven't been checked against measurements, and aren't rates of growth or etching.", "tables": [{"of": "From the gas over the saddle. It's for a free site and an ideal gas at 1 Torr, and holds while adsorbed molecules mostly desorb again. None is given where they would mostly fill the site.", "rates": [{"celsius": 25, "log10_per_second": {"r²SCAN+rVV10": -29.1, "HSE06-D3(BJ)": -29.5, "rev-vdW-DF2": -25.7, "RPBE": -41.9}, "spread_in_decades": 3.8}, {"celsius": 250, "log10_per_second": {"r²SCAN+rVV10": -15.6, "HSE06-D3(BJ)": -15.9, "rev-vdW-DF2": -13.8, "RPBE": -22.9}, "spread_in_decades": 2.1}, {"celsius": 600, "log10_per_second": {"r²SCAN+rVV10": -8.4, "HSE06-D3(BJ)": -8.5, "rev-vdW-DF2": -7.2, "RPBE": -12.7}, "spread_in_decades": 1.3}]}, {"of": "From the path's start over the saddle. The molecule can desorb instead, so this doesn't rank gases by how readily they react.", "rates": [{"celsius": 25, "log10_per_second": {"r²SCAN+rVV10": -23.1, "HSE06-D3(BJ)": -23.7, "rev-vdW-DF2": -19.7, "RPBE": null}, "spread_in_decades": 4.0}, {"celsius": 250, "log10_per_second": {"r²SCAN+rVV10": -8.4, "HSE06-D3(BJ)": -8.8, "rev-vdW-DF2": -6.4, "RPBE": null}, "spread_in_decades": 2.4}]}, {"of": "Backwards from the path's end over the saddle.", "rates": [{"celsius": 25, "log10_per_second": {"r²SCAN+rVV10": -13.0, "HSE06-D3(BJ)": -13.7, "rev-vdW-DF2": -10.7, "RPBE": -12.8}, "spread_in_decades": 3.0}, {"celsius": 250, "log10_per_second": {"r²SCAN+rVV10": -1.8, "HSE06-D3(BJ)": -2.2, "rev-vdW-DF2": -0.4, "RPBE": -1.6}, "spread_in_decades": 1.8}, {"celsius": 600, "log10_per_second": {"r²SCAN+rVV10": 4.3, "HSE06-D3(BJ)": 4.0, "rev-vdW-DF2": 5.1, "RPBE": 4.4}, "spread_in_decades": 1.1}]}]}, "states": {"about": "All of these are r²SCAN+rVV10's, unless a key names another method. An atom's number is its place in the cell, and a bonded neighbour is any atom within about 1.3 times the sum of the covalent radii, which at a saddle can be a mere contact. Energies count from the surface before the step, with any arriving gas far away. An imaginary wavenumber is from DFT's curvature along a direction that the optimiser's model gave, so its size is roughly a lower limit. Stiff vibrations are the harmonic ones above 1300 cm⁻¹, of the atoms around the reacting bonds alone. A slab's gap and edges are those of the whole thin slab at its k-points, surface states and underside included, so they aren't the material's own. Those points omit Γ, so they can overstate even the slab's gap, and serve only to compare states. Where a molecule has no bound empty level, its LUMO is a state of its box. The dipole is the whole cell's, and is positive where its positive end is on top. Bader's charges are left out where their basins were doubtful, and on a slab with covalent bonds between like atoms, where their signs can mislead. Hirshfeld's are on another scale, and are usually several times smaller. ", "in_order": [{"state": "the surface before the step", "is": "a minimum", "lengths_Å": {"Si49–Si48": 2.4}, "bonded_neighbours_Å": {"Si48": "Si36 2.35, Si56 2.37, Si33 2.39, Si49 2.40", "Si49": "Br81 2.32, Br73 2.36, Br82 2.54, Si48 2.40, Si41 2.44"}, "hirshfeld_charges_e": {"Si48": -0.03, "Si49": 0.15}, "gap_eV": {"r²SCAN+rVV10": 1.41, "HSE06-D3(BJ)": 1.85}, "band_edges_from_the_vacuum_eV": {"r²SCAN+rVV10": {"highest_filled": -5.82, "lowest_empty": -4.41}, "HSE06-D3(BJ)": {"highest_filled": -6.13, "lowest_empty": -4.28}}, "dipole_e_Å": -0.46}, {"state": "the arriving gas", "is": "a molecule of HCl", "lengths_Å": {"Cl83–H84": 1.28}, "stiff_vibrations_per_cm": [2979], "bonded_neighbours_Å": {"Cl83": "H84 1.28", "H84": "Cl83 1.28"}, "hirshfeld_charges_e": {"Cl83": -0.11, "H84": 0.11}, "homo_lumo_gap_eV": {"r²SCAN+rVV10": 7.79, "HSE06-D3(BJ)": 8.3}}, {"state": "the path's start", "is": "a minimum", "energy_eV": -0.22, "lengths_Å": {"Si49–Cl83": 4.71, "Si48–H84": 5.45, "Cl83–H84": 1.29, "Si49–Si48": 2.39}, "stiff_vibrations_per_cm": [2735], "bonded_neighbours_Å": {"Si48": "Si36 2.35, Si56 2.38, Si33 2.38, Si49 2.39", "Si49": "Br73 2.33, Br81 2.37, Br82 2.49, Si48 2.39, Si41 2.43", "Cl83": "H84 1.29", "H84": "Cl83 1.29"}, "hirshfeld_charges_e": {"Si48": -0.04, "Si49": 0.15, "Cl83": -0.14, "H84": 0.05}, "gap_eV": {"r²SCAN+rVV10": 1.41, "HSE06-D3(BJ)": 1.85}, "dipole_e_Å": -0.67}, {"state": "the saddle", "is": "a saddle", "energy_eV": 1.88, "lengths_Å": {"Si49–Cl83": 3.09, "Si48–H84": 1.91, "Cl83–H84": 1.74, "Si49–Si48": 2.68}, "angles_deg": {"H84–Cl83–Si49": 29, "Si48–Si49–Cl83": 72, "Cl83–H84–Si48": 138, "Si49–Si48–H84": 42}, "imaginary_wavenumber_per_cm": 829, "bonded_neighbours_Å": {"Si48": "Si36 2.36, Si56 2.39, Si33 2.43, Si49 2.68, Br73 2.84", "Si49": "H84 1.79, Br81 2.28, Br73 2.32, Br82 2.59, Si41 2.47, Si48 2.68", "Cl83": "none", "H84": "Si49 1.79"}, "hirshfeld_charges_e": {"Si48": 0.04, "Si49": 0.17, "Cl83": -0.16, "H84": -0.03}, "gap_eV": {"r²SCAN+rVV10": 1.29, "HSE06-D3(BJ)": 1.74}, "dipole_e_Å": -0.55}, {"state": "the path's end", "is": "a minimum", "energy_eV": 0.26, "lengths_Å": {"Si49–Cl83": 2.12, "Si48–H84": 1.5, "Cl83–H84": 2.84, "Si49–Si48": 3.42}, "stiff_vibrations_per_cm": [2032], "bonded_neighbours_Å": {"Si48": "H84 1.50, Si36 2.32, Si33 2.34, Si56 2.36", "Si49": "Cl83 2.12, Br81 2.23, Br73 2.26, Br82 2.75, Si41 2.56", "Cl83": "Si49 2.12", "H84": "Si48 1.50"}, "hirshfeld_charges_e": {"Si48": 0.03, "Si49": 0.21, "Cl83": -0.07, "H84": -0.1}, "gap_eV": {"r²SCAN+rVV10": 1.58, "HSE06-D3(BJ)": 2.05}, "dipole_e_Å": -0.45}]}, "structures": {"about": "Positions in Å of the reacting groups and the atoms that hold them, with the vacuum along +z. The minima and saddles are r²SCAN+rVV10's. The slab is periodic in its plane, so two bonded atoms may be printed a cell apart.", "the path's start": "Si33 0.00 5.40 12.49; Si36 2.72 2.75 12.21; Si41 4.04 6.78 13.87; Si48 1.45 3.99 13.75; Si49 2.52 5.50 15.27; Si56 0.58 2.13 14.95; Br73 0.34 5.48 16.11; Br81 3.15 6.71 17.19; Br82 3.85 3.70 16.36; Cl83 2.35 4.15 19.78; H84 2.48 5.15 18.97", "the saddle": "Si33 0.05 5.42 12.49; Si36 2.71 2.75 12.26; Si41 3.99 6.79 13.87; Si48 1.39 3.91 13.84; Si49 2.60 5.60 15.53; Si56 0.47 2.06 15.04; Br73 0.32 5.52 15.92; Br81 2.87 6.42 17.64; Br82 4.92 4.65 16.17; Cl83 2.58 2.80 16.84; H84 2.44 3.82 15.44", "the path's end": "Si33 -0.04 5.47 12.36; Si36 2.67 2.68 12.13; Si41 4.07 6.69 14.06; Si48 1.31 3.96 13.51; Si49 2.91 5.59 16.06; Si56 0.46 2.23 14.87; Br73 0.67 5.76 15.75; Br81 3.02 6.56 18.06; Br82 5.47 4.71 16.54; Cl83 2.72 3.53 16.57; H84 2.52 4.71 13.99"}, "notes_on_the_results": {"doubts": ["The layer is crowded, with a Br of the reacting atom 3.16 Å from another atom's, and the energies include that strain or its relief.", "Another proposed path, which might be lower, came to nothing in DFT. It reacted in another way first.", "One of the potential's lowest adsorbed complexes reacted as DFT relaxed it, by this step or another, so there may be a way with no barrier.", "Before the step Br82 bridges the reacting atom and another, which the site's formula doesn't show."]}, "run_times": ["search for the lowest product with the learned potential PET-MAD and D3(BJ), 2 runs (82 to 84 atoms): 129 to 259 s each on 16 vCPUs (AMD EPYC, Intel Xeon).", "r²SCAN+rVV10 relaxation in VASP, with the learned potential PET-MAD choosing the steps (80 atoms): 631 s on 16 vCPUs (AMD EPYC).", "r²SCAN+rVV10 single point in VASP, after a rough start in RPBE, 14 runs (80 to 84 atoms): 245 to 437 s each on 32 vCPUs (AMD EPYC, Intel Xeon).", "r²SCAN+rVV10 relaxation of a molecule in VASP, with the learned potential PET-MAD choosing the steps, 2 runs (2 atoms): 57 to 223 s each on 8 vCPUs (AMD EPYC).", "r²SCAN+rVV10 single point of a molecule in VASP, after a rough start in RPBE, 2 runs (2 atoms): 91 to 199 s each on 8 vCPUs (AMD EPYC).", "r²SCAN+rVV10 relaxation in VASP, with the learned potential PET-MAD choosing the steps, 10 runs (82 to 84 atoms): 273 to 762 s each on 32 vCPUs (AMD EPYC, Intel Xeon).", "relaxations with the learned potential PET-MAD and D3(BJ) (82 atoms): 202 s on 8 vCPUs (AMD EPYC).", "search for the step's paths with the learned potential PET-MAD and D3(BJ) (84 atoms): 2,171 s on 16 vCPUs (Intel Xeon).", "starts for a second search with the learned potential PET-MAD and D3(BJ) (84 atoms): 135 s on 8 vCPUs (Intel Xeon).", "searches for saddles and their ends with a learned potential, and not DFT (84 atoms): 167 s on one shared H100.", "single points on a second search's paths with the learned potential PET-MAD and D3(BJ) (84 atoms): 61 s on 4 vCPUs (AMD EPYC).", "r²SCAN+rVV10 search for saddles and their ends in VASP, with the learned potential PET-MAD choosing the steps (84 atoms): 33,675 s on 32 vCPUs (AMD EPYC).", "first guesses at the step's saddles with the learned potential PET-MAD and D3(BJ) (84 atoms): 141 s on 16 vCPUs (Intel Xeon).", "relaxations with a learned potential, and not DFT (84 atoms): 33 s on one shared H100.", "checks of the proposed structures with the learned potential PET-MAD and D3(BJ) (84 atoms): 24 s on 8 vCPUs (AMD EPYC).", "rev-vdW-DF2 single point in VASP, after a rough start in RPBE, 5 runs (82 to 84 atoms): 320 to 820 s each on 16 vCPUs (AMD EPYC, Intel Xeon).", "RPBE single point in VASP, after a rough start in RPBE, 5 runs (82 to 84 atoms): 166 to 590 s each on 16 vCPUs (AMD EPYC).", "HSE06-D3(BJ) single point in VASP, after a rough start in RPBE, 5 runs (82 to 84 atoms): 801 to 1,186 s each on 32 vCPUs (AMD EPYC, Intel Xeon).", "rev-vdW-DF2 single point of a molecule in VASP, after a rough start in RPBE (2 atoms): 48 s on 8 vCPUs (AMD EPYC).", "RPBE single point of a molecule in VASP, after a rough start in RPBE (2 atoms): 26 s on 8 vCPUs (AMD EPYC).", "HSE06-D3(BJ) single point of a molecule in VASP, after a rough start in RPBE (2 atoms): 37 s on 8 vCPUs (AMD EPYC).", "r²SCAN+rVV10 force constants by finite differences in VASP, 4 runs (82 to 84 atoms): 4,438 to 8,759 s each on 32 vCPUs (AMD EPYC, Intel Xeon).", "r²SCAN+rVV10 force constants by finite differences in VASP (2 atoms): 359 s on 8 vCPUs (AMD EPYC)."]}